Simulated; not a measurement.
{"formula": "Mg3RuO6", "space_group": "R-3", "property": "magnetic moments under pressure", "method": {"name": "r²SCAN, from cells of slightly less and more volume with the shape and atoms relaxed, at 0 K", "program": "dft", "known_error": "In our tests of r²SCAN on three strongly magnetic metals, the net moment's fall with pressure was within 12% of the measured one in two of them, but three times too small in YFe₂, and in 29 crystals whose d ln m/d ln V was 1 or more, another meta-GGA found no magnetic order in half, and typically differed by a factor of two in the rest."}, "notes": ["The remaining notes are on the crystal's structure and ground state.", "Without a U, r²SCAN can turn an insulating oxide or halide with moments into a metal.", "r²SCAN can give a metal moments that are too large, or that the real one lacks, and can choose the wrong order."], "caution": "The crystal's structure or ground state is in some doubt; see the notes after the results.", "structure": {"cell": {"a": 8.556, "c": 10.108}, "sites": [["Mg", "18f", 0.0415, 0.2671, 0.2052], ["Ru", "3a", 0, 0, 0], ["Ru", "3b", 0, 0, 0.5], ["O", "18f", 0.0218, 0.1869, 0.8846], ["O", "18f", 0.0226, 0.1973, 0.3977]], "relaxed_in": "r²SCAN", "starting_structure": "a calculated one from the Alexandria database"}, "values": {"log_moment_slope_with_log_volume": 0.06, "hydrostatic_bulk_modulus_GPa": 144}, "ground_state": {"method": "r²SCAN", "program": "dft", "energy_above_hull_meV_per_atom": 59, "magnetic_order": "ferromagnetic"}, "notes_on_the_results": {"notes": ["With 2% less and more volume (steps of 0.02 in ln V), and the shape and atoms relaxed, in the same magnetic order, the pressure changes by +3.01 and −2.74 GPa, which is a bulk modulus of 144 GPa. Each 1% of volume changes a by 0.28% and c by 0.44%.", "The integral of the spin density's size, which is 0.21 μB per atom, changes by −0.12% when squeezed and by +0.11% when stretched, so d ln m/d ln V is 0.06. The net moment doesn't change.", "The remaining notes are on the crystal's structure and ground state.", "The Ru ions lie on a symmetry axis and, by a rough count from the net moment, may have their d level partly filled. Uniform strains that split it led to no clearly lower state, but no run started from a Jahn–Teller distortion that alternates from ion to ion. So r²SCAN could have missed a gap that needs such a distortion, or an order of the orbitals or charges.", "The ground state leaves out spin–orbit coupling, which is strong on Ru, and can change or remove the moments, and with them the order and any gap."]}, "run_times": {"this_property": ["r²SCAN relaxation in a fixed cell, 5 runs (20 atoms, 432 k-points, spin-polarised): from 32 s (2 steps) to 69 s (5 steps) on 16 vCPUs (AMD EPYC), summing to 3.8 min."]}}